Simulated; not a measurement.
{"fragment": "NH3", "formula": "H3N", "face": "W(110)", "about": "Part of a network of reactions for the thermal atomic layer deposition of W on itself. The slab was cut from the crystal at rev-vdW-DF2's lattice (a = 3.172 Å), and is 6.7 Å thick, with its lowest 50% of atoms held. In rev-vdW-DF2's tests of this slab with Cl, CO and an adatom, a finer k-mesh than the energies' moved an energy of adsorption by up to 0.04 eV (2.1%), a wider cell (where the site was the same) by 0.010 eV (0.5%), and more held layers by 0.02 eV (0.8%), where the percentages are of those energies' mean size.", "method": "Plane-wave PAW DFT. rev-vdW-DF2 made the structures and vibrations, from starts that learned potentials proposed, and r²SCAN+rVV10, optB88-vdW and RPBE are single points on those structures. optB88-vdW is close kin to rev-vdW-DF2, so their agreement shows little, and RPBE has no dispersion, so it binds large fragments too weakly. A star marks what is adsorbed. Each fragment is alone in its cell on a clean face, where a film that grows is crowded and rough. Energies are electronic, with no zero-point energy unless they say so. The slab is W64, with its lowest 32 atoms held, in a cell of 1.14 nm² by 22.5 Å, with a dipole correction. Its k-mesh is 3×3 for structures and 3×3 for energies, which are extrapolated from a Gaussian smearing of 0.2 eV. Each energy had a search for lower electronic states. rev-vdW-DF2's also tested for a magnet, and the other methods have spin only where it found one. Free molecules and solids were relaxed in rev-vdW-DF2 too, in cells and meshes of their own, and each method has one cutoff for them and the slab. Atoms count as bonded within 1.22 times the sum of their covalent radii plus 0.1 Å, and hollows of different stacking aren't told apart. Wavenumbers are with the slab held still, so by the reduced mass the stretch of a bond to one of its atoms is too low, by up to about half where that atom is much the lighter.", "search": "The learned potential PET-MAD relaxed 32 starts, which were made by docking it at random sites. It then tried 16 changes to the lowest. Another learned potential relaxed 96 more starts. DFT relaxed 1 of the proposed structures.", "known_errors": ["Against 9 binding energies of H, O and small molecules on Ru, Rh and Ir, derived from measurements, the mean absolute error was 0.33 eV (29% of the mean size) in rev-vdW-DF2, 0.49 (43%) in r²SCAN+rVV10, 0.33 (29%) in optB88-vdW and 0.29 (25%) in RPBE. In rev-vdW-DF2, all of them were too strong. RPBE's error is mostly that of NH₃ and two alkanes, which it binds too weakly or not at all. In rev-vdW-DF2, 7 differences between them of over 0.2 eV (0.61 on average) were 25% off, and 100% had the right sign. So rev-vdW-DF2 missed our pass mark (0.2 eV and 25%, with differences under 50% off and 85% right in sign). Trends between faces are barely tested. No measured case had a halogen, a precursor or a large ligand, or was on Mo or a compound.", "A random 75 early fragments were searched again, about three times as hard and from another seed. In rev-vdW-DF2 that found a state over 0.1 eV lower (3% of a mean formation energy) in 6 of them, by at most 0.8 eV. The larger ones among them had had about 50 to 65 starts on PET-MAD, where later ones have 112."], "adsorption_energy_eV": {"reaction": "NH3(g) → NH3*", "rev-vdW-DF2": -1.21, "r²SCAN+rVV10": -1.33, "optB88-vdW": -1.2, "RPBE": -0.76, "range": "0.57 eV, 51% of their mean size (0.13 eV without RPBE)", "signs": "agree"}, "desorption": {"about": "Whole, by detailed balance with an ideal gas, assuming that every collision sticks with no barrier, on 15 sites a nm². It may react sooner. The adsorbate's atoms vibrate harmonically on a rigid slab, with imaginary modes and those under 50 cm⁻¹ raised to that, which understates the entropy of what is loosely bound.", "°C": [200, 300, 400], "rev-vdW-DF2_zero_point_change_on_adsorbing_eV": 0.1, "free_energy_of_adsorption_at_10_Pa_eV": {"rev-vdW-DF2": [-0.07, 0.14, 0.36], "r²SCAN+rVV10": [-0.2, 0.02, 0.24], "optB88-vdW": [-0.07, 0.15, 0.37], "RPBE": [0.38, 0.59, 0.81]}, "log10_rate_constant_per_s": {"rev-vdW-DF2": [3.5, 5.5, 6.9], "r²SCAN+rVV10": [2.2, 4.4, 6.0], "optB88-vdW": [3.6, 5.6, 7.0], "RPBE": [8.3, 9.5, 10.3], "range": [6.1, 5.1, 4.3], "range_without_RPBE": [1.4, 1.2, 1.0]}}, "in_rev-vdW-DF2": {"bonded": "N to 1 W", "bonds_to_the_slab_Å": {"N1–W(s)": [2.28]}, "own_bonds_Å": {"N1–H2": 1.02, "N1–H3": 1.03, "N1–H4": 1.02}, "bader_charge_e": 0.07, "bader_charges_e": {"N1": -1.08, "H2": 0.38, "H3": 0.38, "H4": 0.38}, "work_function_eV": {"clean": 5.02, "with_it": 4.27}, "d_band_centre_of_the_bonded_atoms_when_clean_eV": 0.0, "largest_move_of_a_slab_atom_Å": 0.12, "wavenumbers_cm-1": "74 102 130 340 564 589 1170 1572 1577 3304 3417 3426", "structure_Å": "N1 0.00 0.00 2.40; H2 0.16 0.94 2.77; H3 0.75 -0.61 2.75; H4 -0.89 -0.35 2.78; W(s) -0.02 0.01 0.12"}, "run_times": ["a search for a fragment's poses with the learned potential PET-MAD (68 atoms): 74 s on 16 vCPUs (Intel Xeon).", "relaxations with a learned potential, and not DFT (68 atoms): 7 s on one shared H100.", "rev-vdW-DF2 relaxation of a slab, 2 runs (64 to 68 atoms): 78 to 592 s each on 16 vCPUs (Intel Xeon).", "rev-vdW-DF2 single point on a slab, with a search for lower electronic states, 3 runs (64 to 68 atoms): 35 to 337 s each on 16 vCPUs (AMD EPYC).", "r²SCAN+rVV10 single point on a slab, with a search for lower electronic states, 2 runs (64 to 68 atoms): 196 to 307 s each on 16 vCPUs (AMD EPYC, Intel Xeon).", "optB88-vdW single point on a slab, with a search for lower electronic states, 2 runs (64 to 68 atoms): 48 to 75 s each on 16 vCPUs (AMD EPYC).", "RPBE single point on a slab, with a search for lower electronic states, 2 runs (64 to 68 atoms): 36 to 61 s each on 16 vCPUs (AMD EPYC, Intel Xeon).", "rev-vdW-DF2 force constants of an adsorbate by finite differences in the DFT code (68 atoms): 542 s on 16 vCPUs (AMD EPYC)."]}